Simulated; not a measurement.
{"formula": "Ba6PdS5", "space_group": "C2/m", "property": "orbital make-up of the electronic states", "method": {"name": "r²SCAN+rVV10, with Löwdin's projections of the states", "program": "our DFT code", "known_error": "In our tests on 61 crystals, our DFT code and VASP agreed within 0.05 eV on a centre and 1 point on a share nine times in ten, but another choice of orbitals often changes a share by 10 to 60% of itself, and typically moves a centre by 0.1 eV, or by 0.3 for an early metal's d and 0.7 for a metal's p."}, "notes": ["Our DFT code projects the states on free atoms' orbitals, made orthogonal by Löwdin's method, and our own script averages over energy, so counts and shares are approximate.", "A shell's centre is the mean energy of the middle 80% of its filled states, over all its element's atoms, and its marks are the means around their 10% and 90% points. Its count includes its share of the bonds, so a formally empty shell has one too.", "Energies are from the valence-band top, and states are counted down to −12 eV, or −17 for Ba 5p and S 3p. A shell may have gaps between its marks, so its centre is a mean and needn't be a level. Weight in a distant band can pull a mark far out, and the centre too.", "The shares of the highest filled and the lowest empty state are means over any states that are degenerate with them. Those within 0.3 eV can differ, since a flatter band nearby can outweigh that state.", "The empty d shell of Ba is projected on for the shares, and not for the counts.", "The d shell of Ba is wide enough to take in part of the neighbours' states, so its weight in the filled states can be too high.", "These states are calculated without spin–orbit coupling, which would split Ba 5p.", "The remaining notes are on the crystal's structure and ground state.", "The gap in r²SCAN+rVV10 is typically 20 to 30% too narrow, by our tests."], "caution": "Some of these results are doubtful; see the notes after them.", "values": {"filled_shells": {"Ba 5p": {"electrons_per_atom": 6.0, "centre_eV": -12.56, "lower_mark_eV": -13.2, "upper_mark_eV": -11.6}, "Pd 4d": {"electrons_per_atom": 9.8, "centre_eV": -1.25, "lower_mark_eV": -1.6, "upper_mark_eV": -1.1}, "S 3p": {"electrons_per_atom": 5.5, "centre_eV": -1.78, "lower_mark_eV": -2.4, "upper_mark_eV": -1.2}}, "shares_within_0.3_eV_of_the_valence_band_top_percent": {"Ba 5d": 28, "S 3p": 13, "the rest": 58}, "shares_within_0.3_eV_of_the_conduction_band_bottom_percent": {"Ba 5d": 87, "Pd 4d": 3, "S 3p": 2, "the rest": 9}, "shares_of_the_highest_filled_state_percent": {"Ba 5d": 28, "S 3p": 16, "the rest": 56}, "shares_of_the_lowest_empty_state_percent": {"Ba 5d": 91, "Pd 4d": 7, "the rest": 2}}, "structure": {"cell": {"a": 7.839, "b": 13.577, "c": 7.838, "beta": 109.48}, "sites": [["Ba", "4i", 0.2517, 0, 0.7485], ["Ba", "8j", 0.2488, 0.3323, 0.7495], ["Pd", "2a", 0, 0, 0], ["S", "2d", 0, 0.5, 0.5], ["S", "4g", 0, 0.3335, 0], ["S", "4h", 0, 0.167, 0.5]], "relaxed_in": "r²SCAN+rVV10", "starting_structure": "a calculated one from the Alexandria database"}, "ground_state": {"method": "r²SCAN+rVV10", "program": "our DFT code", "energy_above_hull_meV_per_atom": 41, "magnetic_order": "none"}, "notes_on_the_results": {"notes": ["The highest energy at which Ba 5p holds most of the states is −12.31 eV, and the next band begins 0.80 eV above that.", "The rest of the states lies in shells that aren't named, such as most elements' outer s, or in no orbital, as between the atoms. At the valence-band top it is so large that the named shells are a poor description. Most metals' empty p shells aren't projected on, so their neighbours' counts and shares take in part of that weight."]}, "run_times": {"this_property": ["Our DFT code, r²SCAN+rVV10 single point with density of states, 2 runs (12 atoms, 4×4×4 k-mesh, 648-point k-mesh for the density of states): 40 to 45 s each on 16 vCPUs (AMD EPYC).", "Of these, the runs added for the analysis of the shells (methods run: r²SCAN+rVV10) used 11 vCPU-minutes.", "Of these, the runs added for the analysis of the band edges (methods run: r²SCAN+rVV10) used 12 vCPU-minutes.", "A calculation may also rest on runs that weren't added for it."]}}